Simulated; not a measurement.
{"stack_from_the_bottom_up": "NiAl(110) | about 12 Cl atoms per nm² | NiAl(110)", "subject": "The electrical resistance and the adhesion of a join that holds foreign atoms, such as an etch, a precursor or the air leaves, as at the floor of a via in a chip's wiring.", "series": ["Conductors on both sides of about 12 Cl atoms per nm² (what changes is the conductor)", "Cl between two crystals of NiAl(110) (what changes is its amount)", "About 12 foreign atoms per nm² between two crystals of NiAl(110) (what changes is their element)"], "method": {"structure": "Plane-wave PAW r²SCAN in our DFT code, at 0 K, with a smooth cutoff centred on 480 eV and no spin–orbit coupling. The slab has 109 atoms and 58 Å², with vacuum beyond it and a dipole correction. Its crystals share one plane lattice, at which each bulk was relaxed along the normal. Each lead's outer planes keep that bulk's spacing, and the upper ones move as one block. The rest was relaxed with 12 k-points in the plane and 0.2 eV of Gaussian smearing, without spin.", "search": "The learned potentials PET-MAD-XS and PET-MAD proposed forms, in 1,620 relaxations and short anneals. Those varied each crystal's translation and twin, the foreign atoms' places, those of a compound's unlike atoms, and the number of each lead's atoms at its face (by whole formula units), which come from or go to its bulk. The first, independent searches ended 0.01, 0.06, 0.07 and 0.09 J/m² over PET-MAD's lowest, and others went on from their forms, so a lower one may well exist. r²SCAN relaxed 14 forms, and the lowest that kept both leads' crystals whole is given. The faces, their orientation and the repeat were chosen, and the foreign atoms were kept at the join and from forming a gas's molecules, so their loss wasn't tried.", "resistance": "Landauer transmission at zero bias between two semi-infinite perfect crystals, from plane-wave PAW DFT in our DFT code, in r²SCAN, PBEsol and LAK (the meta-GGA of Lebeda, Aschebrock and Kümmel), all on one structure. The junction's potential comes from a slab of 209 atoms, with about 15 Å or more of each crystal, k-points that span 38 Å or more, a Gaussian smearing of 0.1 eV and no search for lower electronic states. Each crystal's potential comes from a bulk run of its own. The plane waves fade out smoothly around 480 eV in r²SCAN, 390 eV in PBEsol and 570 eV in LAK. The conductance per area, G, is averaged over the electrons' energies at 300 K, with the atoms at rest, and is summed over 420 inequivalent k-points in r²SCAN, which the program refined. With G₁ and G₂ the perfect crystals' ballistic conductances, the specific resistance is 1/G − (1/G₁ + 1/G₂)/2, a formula that takes the arriving electrons' directions to be randomised. 1 fΩ m² is 10⁻¹⁵ Ω m².", "adhesion": "The work of separation is the least that was found for a cut at the join, with the foreign atoms free to take any place on either face, so a fast crack may need more. The leads' atoms only relax after each such move, though that can rebuild a face. None comes from or goes to the bulk on parting, so the faces keep any vacancies of the join. The potentials relaxed 689 partings, and r²SCAN their best 6. Those came from two independent searches, whose works differed by 0.04 J/m². They tried other places for the foreign atoms only in cuts that ran among them or within about a plane of the nearest, though then from any depth, and only relaxed the other cuts. Each half keeps the stack's plane lattice, and was shaken and relaxed by r²SCAN, with no other search for reconstructions. The energies are single points with 30 k-points and 0.15 eV of smearing, extrapolated to none, each with a search for lower electronic states, which tries other magnetic orders in r²SCAN only. PBEsol and RPBE use r²SCAN's structures, scaled evenly to their own mean volume of the two leads."}, "checks_and_errors": {"resistance": "This method missed its lab check. On sharp joins of 27 pairs of elemental metals, the main method differed from the resistances measured in cold, mostly sputtered multilayers by a factor of 1.8 on average, with 16 too high, and several off by over threefold. A magnet counted by a quarter of the sum of its two spins' resistances. Without the 4 pairs that mix most in those samples the mean factor was 1.6. Where two pairs' measurements differ by over 75%, it ordered them rightly 83% of the time. Through a layer of h-BN it was many orders of magnitude under the one measurement, whose transferred sheet may not have been in clean contact. We found no usable measurement for a conducting liner, a residue or a compound's join. As a second code, SIESTA with TBtrans repeated 88 of our smaller junctions in PBEsol, on the same structures and by the same formula. Of those, 53 had a liner or residue, and 81 were drawn at random. It gave no result on 2 more. It hadn't finished 2 more. Our DFT code's whole resistance differed from SIESTA's by a median 1.9%, and by at most 17%.", "adhesion": "Works of adhesion missed our lab check, on 12 similar pairs, nearly all with Cu. Clean cells at 0 K differed from the measurements, most of which were made hot, by 99% of their size on average (10 too high).", "our_tests_of_these_stacks": "In 12 stacks, longer leads with refined k-points moved the resistance by under 4%, but by 9% through graphene. In eight, denser k-points moved the work by under 1%. The structure is far less sure. Nearly tied forms have differed twofold in resistance. In ten such joins a repeat of 1.6 to 2 times the area, with nearly the same amount, changed the resistance by a median 11% and by up to 33%. It changed the work by a median 11% and by up to 43%, except that the weakest join's doubled. Those changes include any misses of the searches. In 12 drawn at random, a search of twice the effort from another seed ended over 0.01 J/m² lower twice and higher twice, by up to 0.09 J/m² (about 4% of a typical work). ", "limits": "A join with foreign atoms is in the lowest form that was found with the conductors' faces free to rearrange, and not as a process would leave it. Leads of one conductor are aligned or twinned, so their clean join has no ordinary grain boundary and little or no resistance, whereas two conductors' has its own. The repeat is too small for wide islands. Semilocal functionals can make an oxide or a halide conduct too well."}, "layers_in_r²SCAN": {"lower NiAl": {"crystal": "CsCl type", "surface_cells": 5, "principal_strains_in_the_plane_percent": [0.0, 0.0], "strain_along_the_normal_percent": 0.0}, "Cl": {"atoms": {"Cl": 7}, "atoms_per_nm2": 12.1, "range_of_their_heights_A": 3.62}, "upper NiAl": {"crystal": "CsCl type", "surface_cells": 5, "principal_strains_in_the_plane_percent": [0.0, 0.0], "strain_along_the_normal_percent": 0.0, "least_angle_between_its_closest_rows_and_those_of_the_crystal_below_deg": 0}, "the_conductor's_atoms_at_the_join_beyond_two_perfect_faces": 2}, "resistance": {"by_method": {"r²SCAN": {"specific_resistance_fOhm_m2": 71.4, "conductance_per_fOhm_m2": 0.01382, "perfect_crystal's_ballistic_conductance_per_fOhm_m2": 1.03, "percent_of_channels_reflected": 98.7, "program's_estimate_of_the_k_sum's_error_in_the_conductance_percent": 1.0}, "PBEsol": {"specific_resistance_fOhm_m2": 53.7, "conductance_per_fOhm_m2": 0.0183, "perfect_crystal's_ballistic_conductance_per_fOhm_m2": 1.03, "percent_of_channels_reflected": 98.2, "program's_estimate_of_the_k_sum's_error_in_the_conductance_percent": 1.0}, "LAK": {"specific_resistance_fOhm_m2": 83.6, "conductance_per_fOhm_m2": 0.01183, "perfect_crystal's_ballistic_conductance_per_fOhm_m2": 1.03, "percent_of_channels_reflected": 98.8, "program's_estimate_of_the_k_sum's_error_in_the_conductance_percent": 1.0}}, "range_across_methods_as_percent_of_their_mean": 43.0, "what_it_adds_to_a_via_of_10_by_10_nm_in_r²SCAN_ohm": 714}, "adhesion": {"the weakest cut": {"work_of_separation_J_m2": {"r²SCAN": 0.04, "PBEsol": 0.0, "RPBE": -0.14}, "Cl_atoms_on_each_half": {"lower": 4, "upper": 3}, "outer_layers_of_each_relaxed_half_ending_at_its_face": {"lower": "5 Al + 5 Ni / 5 Al + 5 Ni / 4 Cl", "upper": "6 Ni + 4 Al / 2 Al / 3 Cl"}, "work_functions_of_the_parted_faces_in_r²SCAN_eV": {"lower half": 4.9, "upper half": 5.36}}}, "other_low_forms": [{"r²SCAN_energy_over_the_given_form_J_m2": 0.016, "r²SCAN_specific_resistance_fOhm_m2": 81.3}, {"r²SCAN_energy_over_the_given_form_J_m2": 0.033, "r²SCAN_specific_resistance_fOhm_m2": 79.0}], "with_copper_for_comparison": {"Cu(111) | about 12 Cl atoms per nm² | Cu(111)": {"specific_resistance_fOhm_m2": {"r²SCAN": 182, "PBEsol": 129, "LAK": 200}, "work_of_separation_J_m2": {"r²SCAN": 0.04, "PBEsol": 0.02, "RPBE": -0.03}}}, "bonds_and_charges_in_r²SCAN": {"Cl": {"its_atoms": {"Cl": {"atoms": 7, "mean_bader_charge_e": -0.8}}, "their_neighbours": {"Cl-Al": {"shortest_A": 2.21, "within_2.68_A": {"for_each_atom": 1.6, "mean_A": 2.35}}, "Cl-Cl": {"shortest_A": 3.16}, "Cl-Ni": {"shortest_A": 2.34, "within_2.78_A": {"for_each_atom": 0.7, "mean_A": 2.39}}}, "the_leads'_atoms_within_its_range_of_heights": {"Al": {"atoms": 2, "mean_bader_charge_e": 2.1}}, "the_leads'_atoms_that_it_touches_beyond_that_range": {"Al": {"atoms": 5, "mean_bader_charge_e": 1.84}, "Ni": {"atoms": 5, "mean_bader_charge_e": -1.32}}}, "the leads' deeper relaxed planes": {"lower NiAl": {"Al": {"atoms": 10, "mean_bader_charge_e": 1.95}, "Ni": {"atoms": 10, "mean_bader_charge_e": -1.85}}, "upper NiAl": {"Ni": {"atoms": 10, "mean_bader_charge_e": -1.8}, "Al": {"atoms": 10, "mean_bader_charge_e": 1.96}}}, "net_bader_charge_e_per_nm2": {"Cl": -9.7}}, "notes": ["From the bottom up, the repeat's layers of atoms around the Cl are 5 Al + 5 Ni / 5 Al + 5 Ni / 1 Al + 1 Cl / 1 Cl / 2 Cl / 1 Cl / 2 Cl + 1 Al / 6 Ni + 4 Al / 5 Al + 5 Ni, with 2.0, 2.0, 0.8, 0.8, 0.9, 0.8, 1.9 and 2.0 Å between their mean heights. One plane there is crossed by no bond of under 2.85 Å between the leads' atoms.", "On parting, 1 Al of the leads moved by over 1 Å (up to 3.8), and the work includes whatever that rebuilding gains.", "A small or negative work, as in r²SCAN, PBEsol and RPBE, is unsure, since these methods have no long-range dispersion and only r²SCAN relaxed the gap. A negative one can mean that the rearranged halves lie lower, or that the faces repel at that gap in that method."], "structure": {"about": "The relaxed slab. Its first 20 atoms and its next 20 are perfect crystal, which the lower and the upper lead continue.", "cell_A": [[7.0148, 0.0, 0.0], [2.3382, 8.267, 0.0], [0.0, 0.0, 38.0]], "atoms_A": [["Al", 7.015, 2.48, 8.525], ["Al", 2.338, 5.787, 8.525], ["Al", 2.338, 0.827, 8.525], ["Al", 4.676, 4.133, 8.525], ["Al", 7.015, 7.44, 8.525], ["Ni", 4.676, 1.653, 8.525], ["Ni", 7.015, 4.96, 8.525], ["Ni", 0.0, 0.0, 8.525], ["Ni", 2.338, 3.307, 8.525], ["Ni", 4.676, 6.614, 8.525], ["Al", 5.846, 0.827, 6.5], ["Al", 1.169, 4.133, 6.5], ["Al", 3.507, 7.44, 6.5], ["Al", 3.507, 2.48, 6.5], ["Al", 5.846, 5.787, 6.5], ["Ni", 3.507, 0.0, 6.5], ["Ni", 5.846, 3.307, 6.5], ["Ni", 8.184, 6.614, 6.5], ["Ni", 1.169, 1.653, 6.5], ["Ni", 3.507, 4.96, 6.5], ["Ni", 6.557, 3.079, 27.742], ["Ni", 6.557, 8.039, 27.742], ["Ni", 4.218, 4.732, 27.742], ["Ni", 1.88, 1.425, 27.742], ["Ni", 1.88, 6.385, 27.742], ["Al", 4.218, 2.252, 27.742], ["Al", 4.218, 7.212, 27.742], ["Al", 1.88, 3.905, 27.742], ["Al", 6.557, 0.598, 27.742], ["Al", 6.557, 5.559, 27.742], ["Ni", 5.387, 1.425, 29.767], ["Ni", 5.387, 6.385, 29.767], ["Ni", 3.049, 3.079, 29.767], ["Ni", 3.049, 8.039, 29.767], ["Ni", 7.726, 4.732, 29.767], ["Al", 3.049, 0.598, 29.767], ["Al", 3.049, 5.559, 29.767], ["Al", 0.711, 2.252, 29.767], ["Al", 7.726, 7.212, 29.767], ["Al", 5.387, 3.905, 29.767], ["Al", 3.417, 7.333, 14.647], ["Al", 3.535, 2.506, 14.566], ["Al", 5.864, 5.76, 14.742], ["Al", 5.799, 0.814, 14.621], ["Al", 8.17, 4.118, 14.635], ["Ni", 8.16, 6.588, 14.45], ["Ni", 1.156, 1.672, 14.518], ["Ni", 3.497, 4.911, 14.53], ["Ni", 3.489, 0.017, 14.517], ["Ni", 5.83, 3.295, 14.473], ["Al", 2.322, 5.76, 12.544], ["Al", 2.318, 0.808, 12.561], ["Al", 4.674, 4.127, 12.539], ["Al", 6.986, 7.442, 12.578], ["Al", 7.008, 2.464, 12.573], ["Ni", 6.991, 4.959, 12.575], ["Ni", 2.338, 8.248, 12.589], ["Ni", 2.332, 3.301, 12.578], ["Ni", 4.661, 6.591, 12.647], ["Ni", 4.653, 1.638, 12.537], ["Al", 1.165, 4.133, 10.548], ["Al", 3.514, 7.437, 10.56], ["Al", 3.5, 2.485, 10.54], ["Al", 5.836, 5.795, 10.557], ["Al", 5.852, 0.824, 10.548], ["Ni", 5.849, 3.311, 10.537], ["Ni", 8.181, 6.616, 10.551], ["Ni", 1.166, 1.654, 10.547], ["Ni", 3.507, 4.968, 10.522], ["Ni", 3.515, 0.01, 10.539], ["Ni", 3.105, 7.999, 21.84], ["Ni", 7.712, 4.66, 21.801], ["Ni", 5.409, 1.458, 21.738], ["Ni", 3.011, 5.49, 21.692], ["Ni", 3.003, 3.09, 21.846], ["Al", 7.827, 7.045, 21.576], ["Al", 5.269, 3.977, 21.657], ["Al", 3.086, 0.7, 21.681], ["Al", 2.348, 4.028, 19.777], ["Al", 0.706, 2.251, 21.542], ["Ni", 1.899, 6.395, 23.729], ["Ni", 6.562, 3.064, 23.624], ["Ni", 6.583, 8.014, 23.613], ["Ni", 4.194, 4.728, 23.768], ["Ni", 1.875, 1.44, 23.679], ["Al", 6.544, 5.547, 23.704], ["Al", 4.247, 2.242, 23.716], ["Al", 4.233, 7.187, 23.718], ["Al", 1.874, 3.938, 23.736], ["Al", 6.559, 0.591, 23.686], ["Ni", 7.729, 4.751, 25.728], ["Ni", 5.392, 1.417, 25.717], ["Ni", 5.387, 6.373, 25.729], ["Ni", 3.047, 3.065, 25.721], ["Ni", 3.059, 8.051, 25.723], ["Al", 5.397, 3.893, 25.715], ["Al", 3.06, 0.589, 25.699], ["Al", 3.048, 5.563, 25.753], ["Al", 0.704, 2.259, 25.708], ["Al", 7.725, 7.22, 25.709], ["Cl", 7.694, 2.698, 19.043], ["Ni", 5.416, 6.383, 21.788], ["Cl", 3.918, 2.949, 18.201], ["Cl", 4.527, 7.687, 19.989], ["Cl", 1.936, 0.349, 16.372], ["Al", 3.896, 4.688, 16.768], ["Cl", 5.793, 5.675, 17.34], ["Cl", 5.485, 0.196, 19.763], ["Cl", 2.334, 5.686, 18.15]]}, "run_times": ["r²SCAN relaxation of a bulk crystal, in our DFT code (2 atoms): 6 s on 8 vCPUs (AMD EPYC).", "r²SCAN relaxation of the bulk crystals on their common plane lattice, in our DFT code (2 atoms): 13 s on 16 vCPUs (AMD EPYC).", "search for the stack's forms with the learned potentials PET-MAD-XS and PET-MAD, 7 runs (105 to 109 atoms): 916 to 2,154 s each on 16 vCPUs (AMD EPYC, Intel Xeon).", "r²SCAN relaxation of the stack, in our DFT code, 14 runs (105 to 109 atoms): 166 to 771 s each on 16 vCPUs (AMD EPYC, Intel Xeon).", "r²SCAN single point of a strained bulk crystal, in our DFT code (2 atoms): 12 s on 16 vCPUs (AMD EPYC).", "r²SCAN single point, in our DFT code, 3 runs (109 atoms): 1,552 to 1,731 s each on 32 vCPUs (AMD EPYC 9755, Intel Xeon).", "search for the weakest cut with the learned potentials PET-MAD-XS and PET-MAD, 2 runs (109 atoms): 334 to 369 s each on 16 vCPUs (AMD EPYC, Intel Xeon).", "r²SCAN relaxation of one of the parted halves, in our DFT code, 12 runs (54 to 55 atoms): 69 to 352 s each on 16 vCPUs (AMD EPYC, Intel Xeon).", "r²SCAN single point, in our DFT code, 2 runs (54 to 55 atoms): 911 to 1,333 s each on 16 vCPUs (Intel Xeon).", "PBEsol relaxation of a bulk crystal, in our DFT code (2 atoms): 8 s on 8 vCPUs (AMD EPYC).", "PBEsol single point, in our DFT code, 2 runs (54 to 55 atoms): 132 to 327 s each on 16 vCPUs (AMD EPYC 9R45, Intel Xeon).", "RPBE relaxation of a bulk crystal, in our DFT code (2 atoms): 11 s on 8 vCPUs (AMD EPYC).", "RPBE single point, in our DFT code, 2 runs (54 to 55 atoms): 202 to 345 s each on 16 vCPUs (AMD EPYC, Intel Xeon).", "PBEsol single point, in our DFT code (109 atoms): 34 s on one H100.", "RPBE single point, in our DFT code (109 atoms): 25 s on one H100.", "r²SCAN transmission in our DFT code, 6 runs (209 atoms): 76 to 223 s each on one H100.", "PBEsol transmission in our DFT code, 2 runs (209 atoms): 60 to 133 s each on one H100.", "LAK transmission in our DFT code, 2 runs (209 atoms): 126 to 249 s each on one H100."]}